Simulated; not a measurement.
{"formula": "PtCu3", "space_group": "Pm-3m", "property": "relaxed structure and ground state", "method": {"name": "MS2", "program": "VASP 6.6.1", "in_general": "The crystal is relaxed with density functional theory in VASP, a plane-wave PAW code, using MS2, a meta-GGA functional, with spin. DFT starts from a learned potential's guess (PET-MAD or PET-OMat) where that lies near the starting structure, and from the starting structure too where the guess goes far. A few collinear magnetic orders are tried wherever a moment survives, and the relaxation keeps the starting symmetry unless such an order lowers it. All this is at 0 K, for perfectly ordered crystals, without zero-point energy, spin–orbit coupling, a Hubbard U or long-range dispersion forces. VASP gives the energies, forces and stresses, and our own optimiser moves the atoms and the cell, with the stress corrected for the finite cutoff. In our tests, runs on one structure settled in states up to 0.17 eV per atom apart, and volumes were up to 8% too small."}, "values": {"volume_Å3_per_atom": 12.27, "density_g_per_cm3": 13.05, "formation_energy_eV_per_atom": -0.134, "band_gap_eV": 0.0, "magnetic_order": "none"}, "structure": {"cell": {"a": 3.662}, "sites": [["Pt", "1a", 0, 0, 0], ["Cu", "3c", 0, 0.5, 0.5]], "relaxed_in": "MS2", "starting_structure": "a calculated one from the Materials Project", "before_relaxation": {"space_group": "Pm-3m", "cell": {"a": 3.683}, "sites": [["Pt", "1a", 0, 0, 0], ["Cu", "3c", 0, 0.5, 0.5]]}}, "notes_on_the_results": {"notes": ["Relaxed PtCu₃: space group Pm-3m, 4 atoms in the primitive cell, 12.27 Å³ per atom, 13.05 g/cm³", "Neighbours: Pt has 12 Cu at 2.59 Å [cuboctahedron]. Cu has 4 Pt at 2.59 Å and 8 Cu at 2.59 Å [cuboctahedron]. The shortest Pt–Pt distance is 3.66 Å.", "Formation energy: −0.134 eV per atom, from fcc Pt (space group Fm-3m) and fcc Cu (space group Fm-3m).", "Magnetism: no moments. No lower state came from starting with parallel spins.", "Band gap (MS2): none, so it is a metal. The density of states at the Fermi level, averaged over about 0.1 eV, is 0.50 per eV per atom."]}, "run_times": {"this_calculation": ["VASP, MS2 single point, 3 runs (4 atoms, light settings): from 31 s (500 k-points) to 72 s (500 k-points, spin-polarised) on 4 vCPUs (AMD EPYC), summing to 2.6 min.", "The learned potential PET-OMat, finite-difference Hessian to precondition DFT's relaxation, 2 runs (4 atoms): 8 to 13 s each on 4 vCPUs (AMD EPYC).", "VASP, MS2 relaxation (4 atoms, 500 k-points, 2 steps): 2.2 min on 4 vCPUs (AMD EPYC).", "VASP, MS2 relaxation (4 atoms, 2,916 k-points, 3 steps): 5.2 min on 16 vCPUs (AMD EPYC).", "VASP, MS2 single point with band energies (4 atoms, 864 k-points, bands at 91 k-points): 3.6 min on 4 vCPUs (AMD EPYC).", "Together these used 2.0 vCPU-hours."]}}